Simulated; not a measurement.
{"formula": "Ca2Pt3CuAl4", "space_group": "P-4m2", "property": "relaxed structure and formation energy", "method": {"name": "r²SCAN", "program": "our DFT code", "known_error": "On alloys and other crystals with few anions or none in our tests, it missed measured formation enthalpies by 0.05 eV per atom and volumes by 1.5% on average. Its competing phases and elements may have used any of our builds. Put on one zero, their energies agreed within 0.13 meV per atom in nine of ten, but about one magnetic run in fifty ended in another state."}, "notes": ["A learned potential took the relaxation's first steps, and DFT finished it. No distortion of lower symmetry was looked for, except any that an order of spins or orbitals brings, so the crystal may be unstable against one.", "The values with spin–orbit coupling rest on a further run, with no atom moved. All the others leave it out. In our tests on six compounds, our DFT code and VASP differed by 0.01 eV per atom on average in the coupling's effect on the formation energy.", "The hull is built from a list of measured and predicted phases of these elements, in the same method. Most of those were relaxed by a learned potential and then loosely by DFT, which in a few left the potential's cell as it was.", "In our tests the cohesive energies of 22 transition metals missed by 0.4 eV per atom on average, and a compound carries its elements' errors in proportion.", "The states at the Fermi level are averaged over about 0.1 eV.", "A label such as Pt1 counts that element's sites, in the structure's order.", "The formation energy is relative to fcc Ca, fcc Pt, fcc Cu and fcc Al.", "Our list of phases has no other structure of this formula, so none was compared."], "values": {"formation_energy_eV_per_atom": -0.92, "energy_above_hull_meV_per_atom": 16, "cohesive_energy_eV_per_atom": 4.87, "band_gap_eV": 0.0, "states_at_fermi_level_per_eV_per_atom": 0.45, "unenhanced_sommerfeld_coefficient_mJ_per_K2_per_mol_of_atoms": 1.07, "density_g_per_cm3": 7.51, "volume_Å3_per_atom": 18.51, "magnetic_order": "none", "formation_energy_with_spin_orbit_eV_per_atom": -0.907, "band_gap_with_spin_orbit_eV": 0.0, "states_at_fermi_level_with_spin_orbit_per_eV_per_atom": 0.47, "dimensions_of_bonding": 3, "is_polar": false, "nearest_neighbours_Å": {"Cu–Al": 2.47, "Pt–Al": 2.47, "Ca–Al": 3.26}, "neighbours": {"Ca": "8 Al (4 at 3.26 and 4 at 3.37 Å), 6 Pt (4 at 3.26 and 2 at 3.27 Å) and 2 Cu at 3.27 Å", "Pt1": "4 Al at 2.47 Å, 4 Cu at 3.01 Å and 4 Ca at 3.27 Å [distorted cuboctahedron]", "Pt2": "5 Al (1 at 2.48 and 4 at 2.53 Å) and 4 Ca at 3.26 Å", "Cu": "4 Al at 2.47 Å, 4 Pt at 3.01 Å and 4 Ca at 3.27 Å [distorted cuboctahedron]", "Al1 and Al2": "4 Pt at 2.53 Å, 4 Al at 3.01 Å and 4 Ca at 3.37 Å [distorted cuboctahedron]", "Al3": "3 Pt (2 at 2.47 and 1 at 2.48 Å), 2 Cu at 2.47 Å and 4 Ca at 3.26 Å"}, "lowest_mixture_of_other_formulas": [{"formula": "CaPtAl", "space_group": "Pnma", "share_of_atoms": 0.405, "formation_energy_eV_per_atom": -1.034, "structure_is_from": "the Materials Project"}, {"formula": "CaPt3Al5", "space_group": "Pnma", "share_of_atoms": 0.315, "formation_energy_eV_per_atom": -1.036, "structure_is_by_analogy": true}, {"formula": "CaPt2Al2", "space_group": "I4/mmm", "share_of_atoms": 0.15, "formation_energy_eV_per_atom": -1.108, "structure_is_from": "OQMD"}, {"formula": "Cu10Al3", "space_group": "P6_3/m", "share_of_atoms": 0.13, "formation_energy_eV_per_atom": -0.188, "structure_is_by_analogy": true}], "energy_above_that_mixture_meV_per_atom": 16}, "structure": {"cell": {"a": 4.26, "c": 10.201}, "sites": [["Ca", "2g", 0, 0.5, 0.2438], ["Pt", "1a", 0, 0, 0], ["Pt", "2g", 0, 0.5, 0.6342], ["Cu", "1b", 0.5, 0.5, 0], ["Al", "1c", 0.5, 0.5, 0.5], ["Al", "1d", 0, 0, 0.5], ["Al", "2g", 0, 0.5, 0.8777]], "relaxed_in": "r²SCAN", "before_relaxation": {"source": "a calculated one from the Alexandria database", "space_group": "P-4m2", "cell": {"a": 4.347, "c": 10.041}, "sites": [["Ca", "2g", 0, 0.5, 0.2427], ["Pt", "1a", 0, 0, 0], ["Pt", "2g", 0, 0.5, 0.6317], ["Cu", "1b", 0.5, 0.5, 0], ["Al", "1c", 0.5, 0.5, 0.5], ["Al", "1d", 0, 0, 0.5], ["Al", "2g", 0, 0.5, 0.879]]}}, "notes_on_the_results": {"notes": ["No lower state came from starting with parallel or opposed spins."]}, "run_times": {"relaxation_and_ground_state": ["The learned potential PET-MAD, first guess at the structure, which DFT may not use (10 atoms): 11 s on 4 vCPUs (Intel Xeon).", "Our DFT code, r²SCAN single point, 9 runs (10 atoms): from 11 s (216 k-points, light settings) to 29 s (486 k-points) on 4 vCPUs (AMD EPYC), summing to 2.8 min.", "Our DFT code, r²SCAN single point, 3 runs (20 atoms, spin-polarised, light settings): from 17 s (98 k-points) to 32 s (108 k-points) on 16 vCPUs (AMD EPYC), summing to 67 s.", "Our DFT code, r²SCAN relaxation (10 atoms, 196 k-points, 6 steps): 30 s on 4 vCPUs (AMD EPYC).", "Our DFT code, r²SCAN relaxation (10 atoms, 486 k-points, 5 steps): 15 s on 16 vCPUs (AMD EPYC).", "Our DFT code, r²SCAN single point with band energies (10 atoms, 256 k-points, bands at 126 k-points): 14 s on 16 vCPUs (AMD EPYC).", "Our DFT code, r²SCAN single point with density of states (10 atoms, 147 k-points, 1,176-point k-mesh for the density of states): 21 s on 4 vCPUs (AMD EPYC).", "Our DFT code, r²SCAN+SOC single point with density of states (10 atoms, 147 k-points, 1,176-point k-mesh for the density of states): 33 s on 16 vCPUs (AMD EPYC).", "Together these used 50 vCPU-minutes."]}}